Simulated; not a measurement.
{"formula": "Hf3NbRh2", "space_group": "P4/mmm", "property": "relaxed structure and formation energy", "method": {"name": "r²SCAN", "program": "dft", "known_error": "On alloys and other crystals with few anions or none in our tests, it missed measured formation enthalpies by 0.05 eV per atom and volumes by 1.5% on average. Its competing phases and elements may have used any of our builds. Put on one zero, their energies agreed within 0.13 meV per atom in nine of ten, but about one magnetic run in fifty ended in another state."}, "notes": ["A learned potential took the relaxation's first steps, and DFT finished it. No distortion of lower symmetry was looked for, except any that an order of spins or orbitals brings, so the crystal may be unstable against one.", "The values with spin–orbit coupling rest on a further run, with no atom moved. All the others leave it out.", "The hull is built from a list of measured and predicted phases of these elements, in the same method. Most of those were relaxed by a learned potential and then loosely by DFT, which in a few left the potential's cell as it was.", "In our tests the cohesive energies of 22 transition metals missed by 0.4 eV per atom on average, and a compound carries its elements' errors in proportion.", "The states at the Fermi level are averaged over about 0.1 eV.", "A label such as Hf1 counts that element's sites, in the structure's order.", "The formation energy is relative to hcp Hf, bcc Nb and fcc Rh.", "Our list of phases has no other structure of this formula, so none was compared."], "values": {"formation_energy_eV_per_atom": -0.617, "energy_above_hull_meV_per_atom": 26, "cohesive_energy_eV_per_atom": 6.68, "band_gap_eV": 0.0, "states_at_fermi_level_per_eV_per_atom": 0.64, "unenhanced_sommerfeld_coefficient_mJ_per_K2_per_mol_of_atoms": 1.51, "density_g_per_cm3": 12.8, "volume_Å3_per_atom": 18.03, "magnetic_order": "none", "formation_energy_with_spin_orbit_eV_per_atom": -0.623, "band_gap_with_spin_orbit_eV": 0.0, "states_at_fermi_level_with_spin_orbit_per_eV_per_atom": 0.63, "dimensions_of_bonding": 3, "is_polar": false, "nearest_neighbours_Å": {"Hf–Rh": 2.79, "Hf–Nb": 2.93}, "neighbours": {"Hf1": "8 Rh at 2.79 Å and 6 Hf (2 at 3.22 and 4 at 3.29 Å)", "Hf2": "4 Rh at 2.87 Å, 4 Nb at 2.93 Å and 6 Hf (1 at 3.22, 4 at 3.29 and 1 at 3.56 Å)", "Nb": "8 Hf at 2.93 Å and 4 Nb at 3.29 Å", "Rh": "8 Hf (4 at 2.79 and 4 at 2.87 Å) and 5 Rh (1 at 3.08 and 4 at 3.29 Å)"}, "shortest_distances_of_other_pairs_Å": {"Nb–Rh": 3.46}, "lowest_mixture_of_other_formulas": [{"formula": "Hf2Nb2Rh", "space_group": "I4/mmm", "share_of_atoms": 0.417, "formation_energy_eV_per_atom": -0.403, "structure_is_from": "Alexandria"}, {"formula": "HfRh", "space_group": "Cmcm", "share_of_atoms": 0.333, "formation_energy_eV_per_atom": -0.946, "structure_is_by_analogy": true}, {"formula": "Hf2Rh", "space_group": "Fd-3m", "share_of_atoms": 0.25, "formation_energy_eV_per_atom": -0.639, "structure_is_from": "the Materials Project"}], "energy_above_that_mixture_meV_per_atom": 26}, "structure": {"cell": {"a": 3.288, "c": 10.007}, "sites": [["Hf", "1a", 0, 0, 0], ["Hf", "2g", 0, 0, 0.3221], ["Nb", "1d", 0.5, 0.5, 0.5], ["Rh", "2h", 0.5, 0.5, 0.154]], "relaxed_in": "r²SCAN", "before_relaxation": {"source": "a calculated one from the Alexandria database", "space_group": "P4/mmm", "cell": {"a": 3.308, "c": 10.026}, "sites": [["Hf", "1a", 0, 0, 0], ["Hf", "2g", 0, 0, 0.3231], ["Nb", "1d", 0.5, 0.5, 0.5], ["Rh", "2h", 0.5, 0.5, 0.1544]]}}, "notes_on_the_results": {"notes": ["No lower state came from starting with parallel or opposed spins. The first, coarse run had moments, which died in the relaxation."]}, "run_times": {"relaxation_and_ground_state": ["The learned potential PET-MAD, first guess at the structure, which DFT may not use (6 atoms): 15 s on 4 vCPUs (AMD EPYC).", "r²SCAN single point, 18 runs: from 7 s (6 atoms, 288 k-points, light settings) to 29 s (12 atoms, 144 k-points, spin-polarised, light settings) on 4 vCPUs (AMD EPYC), summing to 4.3 min.", "r²SCAN relaxation, 3 runs (6 atoms, 5 steps): from 7 s (864 k-points) to 17 s (384 k-points, spin-polarised) on 16 vCPUs (AMD EPYC), summing to 39 s.", "r²SCAN single point with band energies (6 atoms, 392 k-points, bands at 205 k-points): 20 s on 4 vCPUs (AMD EPYC).", "r²SCAN single point with density of states (6 atoms, 243 k-points, 1,944-point k-mesh for the density of states): 14 s on 4 vCPUs (AMD EPYC).", "r²SCAN+SOC single point with density of states (6 atoms, 243 k-points, 1,944-point k-mesh for the density of states): 26 s on 16 vCPUs (AMD EPYC).", "Together these used 38 vCPU-minutes."]}}